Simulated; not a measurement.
{"property": "migration barrier of a dopant or an impurity", "host": "ZnSe", "host_structure": "zinc-blende", "guest": "Si", "defect": "interstitial Si", "charge": 2, "unpaired_electrons": 0, "choice_of_charge": "A rough first look in r²SCAN tried the charges +4, +2 and 0. This one was taken as the lowest of those over part of the gap. It needn't be the stable one at a given Fermi level.", "definition": "The highest point of the lowest path that was found on which the guest can travel without end in at least one direction, counted from the defect's lowest form (a form is a relaxed local minimum), at a fixed charge and spin. As for diffusion in equilibrium, the path needn't pass through that form, though a guest that starts there has to get out of it first. The guest may take a host atom's site while that atom stays beside it (within 3.3 Å for the lowest form, unless the path has a lower one, and about 4.7 Å on the way, or 0.3 Å more in the larger cell). It leaves out the energy to form the defect, and any trapping at others.", "method": "Plane-wave PAW DFT in our DFT code, on the host's r²SCAN lattice, with the supercell fixed and all atoms free. Forms were relaxed from many starts and joined by climbing-image elastic bands, in r²SCAN at 420 eV, in 64 sites with 2×2×2 k-points. The search then went on from its low forms and hops in 128 sites with one mean-value k-point. In all it took 109 relaxations and 78 bands in r²SCAN. r²SCAN's barrier is from single points on the deciding structures, at 520 eV with 2×2×2 k-points. HSE06's adds to each of those the change from r²SCAN to HSE06 in the 64-site cell, where both relaxed the forms and the bands. HSE06 had no search of its own. The barrier has no spin polarisation. Single points at 420 eV, with the searches' k-points, then tested the lowest form and the highest saddle against r²SCAN's triplet and, if that lay under 2.5 eV above, against a start with opposite spins. Warnings about magnetism can come from those. A charged cell has a uniform background, and no correction, which would nearly cancel in a barrier. There is no zero-point, thermal, spin–orbit or added dispersion term.", "known_errors": "Against measured barriers of interstitials, r²SCAN missed 13 in covalent semiconductors, mostly silicon, by 0.11 eV on average (at worst 0.75 too low); 5 of H, Li and He in TiO₂, SnO₂ and In₂O₃ by 0.42 eV on average (at worst 1.15 too low); and 10 loosely measured ones, most in nitrides, by 0.43 eV on average (at worst 1.15 too low). HSE06 did about as well. None was of a halogen or in HfO₂, ZrO₂ or Al₂O₃, and a measured barrier can include trapping or be along a harder direction. The search can miss a lower form or path. A second one, with other random starts and twice the effort, moved 3 of 97 barriers by over 0.1 eV. VASP, on the same structures, came within 0.02 eV of 18 r²SCAN barriers of closed-shell defects in hosts with a gap, on average, and 0.11 at worst.", "migration_barrier_eV": {"r2SCAN": 0.63, "HSE06": 0.71}, "r2SCAN_barrier_is_for_travel": "in all three dimensions", "directions": {"about": "These are r²SCAN's as relaxed, and those by extent count from form A. Directions and planes are in the conventional cell, and stand for their equivalents, which together may span more dimensions than one path does. All but the lowest had a lighter search, and so are upper bounds.", "r2SCAN_barriers_by_extent_of_travel_eV": {"in all three dimensions": 0.64}}, "path": {"about": "Structures and energies here are r²SCAN's as relaxed, before the final single points, and energies count from form A. A letter stands for all of a form's copies by symmetry, and a hop may be taken either way. Up to five of the lowest forms are listed, with those on the path. Other atoms than those named may lie well off their sites.", "forms": {"A": {"r2SCAN_energy_eV": 0.0, "is": "Si between the sites. Nearest to the guest are 4 Zn at 2.58 to 2.73 Å, 3 Se at 2.66 to 2.68 Å and 3 Se at 3.02 to 3.04 Å."}, "B": {"r2SCAN_energy_eV": 0.17, "is": "Si 0.4 Å from a site of Zn, with a displaced Zn atom 2.3 Å from it. Nearest to the guest are 1 Zn at 2.32 Å and 3 Se at 2.34 to 2.37 Å."}, "C": {"r2SCAN_energy_eV": 0.21, "is": "Si between the sites, with a displaced Zn atom 2.3 Å from it. Nearest to the guest are 1 Zn at 2.31 Å and 3 Se at 2.37 to 2.38 Å."}, "D": {"r2SCAN_energy_eV": 0.31, "is": "Si 0.4 Å from a site of Zn, with a displaced Zn atom 2.3 Å from it. Nearest to the guest are 1 Zn at 2.28 Å and 3 Se at 2.34 to 2.35 Å."}, "E": {"r2SCAN_energy_eV": 0.31, "is": "Si between the sites. Nearest to the guest are 4 Se at 2.53 to 2.55 Å and 6 Zn at 2.99 to 3.03 Å."}, "F": {"r2SCAN_energy_eV": 0.41, "is": "Si between the sites. Nearest to the guest are 3 Se at 2.29 to 2.45 Å and 1 Zn at 2.38 Å."}}, "hops": [{"hop": 1, "between": ["A", "F"], "largest_moves": "Si by 2.2 Å", "r2SCAN_energies_along_it_eV": [0.01, 0.01, 0.11, 0.33, 0.56, 0.64, 0.49, 0.41], "is_the_highest": true}], "a_sequence_of_hops_that_repeats": [1, 1], "at_the_highest_saddle": "Nearest to the guest are 2 Se at 2.21 to 2.35 Å and 1 Zn at 2.37 Å."}, "r2SCAN_as_relaxed_by_sites_in_the_supercell_eV": {"64": 0.68, "128": 0.64, "64, for the larger cell's form and saddle": 0.68}, "structures": {"about": "The cells are the host's r²SCAN ones. The atoms are those within 4.5 Å of the guest, in Å from it, as r²SCAN relaxed them. The saddle needn't lie beside the lowest form.", "space_group": "F-43m (216)", "conventional_cell_ang": [[5.666, 0.0, 0.0], [0.0, 5.666, 0.0], [0.0, 0.0, 5.666]], "supercell_ang": [[0.0, 11.332, 11.332], [11.332, 0.0, 11.332], [11.332, 11.332, 0.0]], "lowest_form": ["Si 0.00 0.00 0.00", "Zn 1.50 1.47 1.50", "Se -0.11 2.66 -0.11", "Se -0.12 -0.13 2.68", "Se 2.68 -0.13 -0.12", "Zn -1.70 1.27 -1.70", "Zn 1.29 -1.71 -1.68", "Zn -1.69 -1.71 1.30", "Se -3.02 -0.16 -0.14", "Se -0.14 -0.16 -3.02", "Se -0.14 -3.04 -0.14"], "highest_saddle": ["Si 0.00 0.00 0.00", "Se 1.21 -1.84 -0.07", "Se 0.44 1.29 -1.91", "Zn -1.13 0.55 2.01", "Zn 2.59 0.15 -1.10", "Se -2.56 1.83 0.53", "Zn -0.91 -2.94 -1.14", "Zn -0.99 3.15 -0.78", "Se -2.29 -1.27 -2.24", "Se 0.58 1.63 3.34", "Zn -0.90 0.04 -3.76", "Zn -3.78 0.22 -0.88", "Se 3.51 1.60 0.55", "Zn 2.00 3.03 1.92", "Se -2.20 -1.21 3.26", "Zn 2.19 -2.83 2.06"]}, "warnings_in_any_run_including_those_set_aside": {"cutoff_below_recommended": "The cutoff of 420 eV is below the recommended 500 eV.", "neb_end_point": "The last end point has a residual force of 0.0534 eV/Å, so the barrier from this end point is underestimated.", "lost_moment": "An atom or the cell lost its initial magnetic moment."}, "run_times": ["a first look at one charge, with several r²SCAN relaxations side by side, in our DFT code (65 atoms): 1,025 s on 16 vCPUs (AMD EPYC).", "a stretch of the search, which is many r²SCAN relaxations and elastic bands, in our DFT code, 7 runs (65 to 129 atoms): 4,673 to 7,279 s each on 16 vCPUs (AMD EPYC).", "r²SCAN single point, in our DFT code, 2 runs (65 atoms): 63 to 77 s each on 16 vCPUs (AMD EPYC).", "r²SCAN single point, at the higher cutoff and on the finer mesh, in our DFT code, 4 runs (129 atoms): 131 to 334 s each on 16 vCPUs (AMD EPYC).", "relaxations in r²SCAN and then in HSE06, in our DFT code, 2 runs (65 atoms): 338 to 377 s each on 16 vCPUs (AMD EPYC).", "elastic bands in r²SCAN and then in HSE06, with their ends' relaxations, in our DFT code, 2 runs (65 atoms): 2,008 to 2,247 s each on 16 vCPUs (AMD EPYC).", "HSE06 single point, in our DFT code (65 atoms): 277 s on 16 vCPUs (AMD EPYC).", "r²SCAN single points that test a closed shell against spin-polarised states, in our DFT code (129 atoms): 536 s on 16 vCPUs (AMD EPYC).", "r²SCAN and HSE06 single points that test a closed shell against spin-polarised states, in our DFT code, 2 runs (65 atoms): 1,549 to 2,198 s each on 16 vCPUs (AMD EPYC)."]}